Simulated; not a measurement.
{"formula": "Cu2HfSe3", "space_group": "C2/m", "property": "point defect", "of": {"defect": "interstitial Cu"}, "method": {"name": "r²SCAN supercell at one k-point, searched from several starting structures in PBEsol, corrected for its size, and set against HSE06's band edges", "program": "VASP 6.6.1, with our DFT code for the band edges and the permittivity, and pydefect 0.10.1 for the correction"}, "notes": ["Charges from +3 to −1 were calculated, in a supercell of 48 atoms whose images lie 10.3 Å apart. There, at one mean-value k-point, away from Γ, VASP relaxed ten defect structures with PBEsol, and then, with r²SCAN, the best at each charge that the defect held. A relaxation stops, often at its first step in the second functional, once it is predicted to gain under 4 meV more in the first or 8 meV in the second, and that gain is counted. One that runs out of steps may have up to 50 meV left. The size correction (after Kumagai and Oba) uses a static permittivity of 10 to 22 by axis.", "Where Cu has a partly filled d or f shell, its levels are less sure, since r²SCAN misplaces such a shell.", "Only its likeliest places were calculated, so a lower one may have been missed. Only the nearest neighbours are listed, so longer bonds may be left out.", "The remaining notes are on the crystal's structure and ground state.", "r²SCAN puts Cu's and Ag's filled d levels too high, so such a compound's gap is typically 0.6 to 1.1 eV too narrow, and can close."], "caution": "Some of these results are doubtful; see the notes after them.", "structure": {"cell": {"a": 19.151, "b": 3.855, "c": 6.842, "beta": 96.83}, "sites": [["Cu", "4i", 0.045, 0, 0.1596], ["Cu", "4i", 0.2906, 0, 0.5587], ["Hf", "4i", 0.3524, 0, 0.9525], ["Se", "4i", 0.0848, 0, 0.8328], ["Se", "4i", 0.2459, 0, 0.2153], ["Se", "4i", 0.4161, 0, 0.6451]], "relaxed_in": "r²SCAN", "starting_structure": "a calculated one, made by putting other elements into a structure from the Materials Project or the Crystallography Open Database and relaxing it with the learned potential PET-OMat"}, "values": {"host_band_gap_eV": 1.27, "stable_charges": [1, 0], "transition_levels": [{"charges": "+1/0", "above_valence_band_eV": 1.21, "below_conduction_band_eV": 0.06, "kind": "shallow donor"}], "formation_energy_with_fermi_level_at_valence_band_top_eV": {"+1": -0.07, "0": 1.14}, "formation_energy_with_fermi_level_in_mid_gap_eV": 0.56, "growth_for_these_energies": {"favours_the_defect": "most", "chemical_potentials_from_elements_at_0_K_eV": {"Cu": 0.0}, "in_equilibrium_with": ["elemental Cu"]}, "opposite_growth": {"chemical_potentials_from_elements_at_0_K_eV": {"Cu": 0.0}, "in_equilibrium_with": ["solid Cu₃Se₂ from the Materials Project", "solid HfSe₂ from the Materials Project"], "adds_to_formation_energy_eV": 0.01}}, "ground_state": {"method": "r²SCAN", "program": "our DFT code", "energy_above_hull_meV_per_atom": 0, "magnetic_order": "none"}, "notes_on_the_results": {"notes": ["Aligned by the mean electrostatic potential, HSE06's valence-band top lies 0.42 eV below r²SCAN's, and its conduction-band bottom 0.10 eV above r²SCAN's, whose gap is 0.75 eV with the supercell's settings. These values leave out spin–orbit coupling, which narrows the ground state's gap by 0.04 eV. Unless it is said below, a deep level stays put while those edges move, so its depth changes by that edge's shift.", "The level (+1/0) is shallow: no deeper state of its electron was found by a search that began in PBEsol, and a hydrogen-like model with a calculated band mass of 0.8 free-electron masses binds it by roughly 0.057 eV.", "At a charge of +1, it has 6 Se at 2.56 to 3.05 Å and 2 Cu at 2.59 Å.", "With the Fermi level at the valence-band top, the formation energy is 3.55 eV at a charge of −1. By these runs that charge is never stable, and in a larger cell the defect may not keep it.", "With the Fermi level less than 0.07 eV above the valence-band top its energy is below zero, so it would form until it had pushed the Fermi level back."], "on_the_method": {"known_error": "This sort of defect wasn't checked systematically, but donors' levels deeper than 0.1 eV were 0.4 eV from measured ones on average, and anion vacancies' 0.6 eV; formation energies were 0.5 eV off for Schottky and Frenkel pairs, nearly all in halides, and a like calculation of neutral oxygen vacancies was 0.8 eV off."}}, "run_times": {"this_property": ["Our DFT code, r²SCAN single point (12 atoms, 36 k-points): 31 s on 4 vCPUs (Intel Xeon).", "Our DFT code, HSE06 single point with band energies (12 atoms, 64 k-points, bands at 3 k-points): 5.1 min on 16 vCPUs (Intel Xeon).", "Our DFT code, r²SCAN single point with band energies (12 atoms, 100 k-points, bands at 4 k-points): 23 s on 4 vCPUs (Intel Xeon).", "Our DFT code, r²SCAN DFPT Γ-point phonons, permittivity and Born charges with their ground state (12 atoms, 135 k-points, 600-point k-mesh for the density and further k-points of its own for the field's response): 11 min on 16 vCPUs (Intel Xeon).", "pydefect, finite-size charge corrections, 10 runs: 1 to 3 s each on 4 vCPUs (AMD EPYC), summing to 20 s.", "Its runs, timed or not, include those on the perfect crystal, and any on an element, but not those behind its hull of competing phases."]}}